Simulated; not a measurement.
{"formula": "Sc6Zn5Ga", "space_group": "Cmmm", "property": "electric field gradients and quadrupole couplings", "method": {"name": "r²SCAN", "program": "dft", "known_error": "In our tests on 74 crystals, 83 quadrupole couplings of various elements lay typically 10% from the measured ones, and within 25% four times in five, though small ones can be far off."}, "notes": ["The gradients are for atoms at rest. Vzz is the tensor's principal value of largest size. A coupling is the size of eQVzz/h, for the isotope's tabulated quadrupole moment Q (Stone, IAEA, INDC(NDS)-0833, 2021). A site's number counts its element's sites in the structure's order."], "caution": "Some of these results are doubtful; see the notes after them.", "values": {"sites": {"Sc1": {"Vzz_1e21_V_per_m2": 0.14, "asymmetry": 0.03, "isotope": "45Sc", "quadrupole_coupling_size_MHz": 0.739, "highest_NQR_line_MHz": 0.158}, "Sc2": {"Vzz_1e21_V_per_m2": 0.19, "asymmetry": 0.13, "isotope": "45Sc", "quadrupole_coupling_size_MHz": 1.0, "highest_NQR_line_MHz": 0.214}, "Zn1": {"Vzz_1e21_V_per_m2": 1.84, "asymmetry": 0.07, "isotope": "67Zn", "quadrupole_coupling_size_MHz": 5.42, "highest_NQR_line_MHz": 1.62}, "Zn2": {"Vzz_1e21_V_per_m2": 0.16, "asymmetry": 0.68, "isotope": "67Zn", "quadrupole_coupling_size_MHz": 0.463, "highest_NQR_line_MHz": 0.129}, "Zn3": {"Vzz_1e21_V_per_m2": -0.78, "asymmetry": 0.38, "isotope": "67Zn", "quadrupole_coupling_size_MHz": 2.3, "highest_NQR_line_MHz": 0.672}, "Ga": {"Vzz_1e21_V_per_m2": -0.21, "asymmetry": 0.79, "Vzz_axis": "along c", "isotope": "69Ga", "quadrupole_coupling_size_MHz": 0.889, "highest_NQR_line_MHz": 0.489}}}, "structure": {"cell": {"a": 4.713, "b": 14.148, "c": 6.654}, "sites": [["Sc", "4k", 0, 0, 0.2497], ["Sc", "8n", 0, 0.3332, 0.2487], ["Zn", "2b", 0.5, 0, 0], ["Zn", "4i", 0, 0.1662, 0], ["Zn", "4j", 0, 0.1703, 0.5], ["Ga", "2c", 0.5, 0, 0.5]], "relaxed_in": "r²SCAN", "starting_structure": "a guess, made by putting other elements into another crystal's structure, and relaxing or resizing it with learned potentials"}, "ground_state": {"method": "r²SCAN", "program": "dft", "energy_above_hull_meV_per_atom": 0, "magnetic_order": "none"}, "notes_on_the_results": {"notes": ["At Ga, a coarser mesh of k-points changes the gradient by 9%.", "By Löwdin's projections, Ga's p orbital along the axis of Vzz holds 1.06 electrons, and the two across it 1.07 each on average. These counts move charge from anions to cations, so they compare only between sites with like neighbours, and to about 0.03 electron. In our tests an imbalance of under 0.2 electron followed the gradient poorly.", "At Sc1, Sc2, Zn1, Zn2 and Zn3, a coarser mesh of k-points may change the gradient by up to a quarter, or by 0.04 × 10²¹ V/m² where it is small."]}, "run_times": {"this_property": ["r²SCAN single point with electric field gradients (12 atoms, 900 k-points): 20 s on 16 vCPUs (AMD EPYC).", "r²SCAN single point with electric field gradients (12 atoms, 384 k-points): 31 s on 4 vCPUs (AMD EPYC).", "r²SCAN single point (12 atoms, 384 k-points): 56 s on 4 vCPUs (AMD EPYC).", "Together these used 11 vCPU-minutes."]}}